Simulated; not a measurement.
{"formula": "RbF·H2O", "space_group": "Pnma", "property": "band gap under pressure", "method": {"name": "r²SCAN, from cells of slightly less and more volume with the shape and atoms relaxed, at 0 K", "program": "dft", "known_error": "In our tests of r²SCAN on nine mostly stiff crystals without moments, the gap's dE/d ln V was on average 1.0 eV from the measured one and its dE/dP 7 meV per GPa, though a soft crystal's error per GPa can be many times that."}, "notes": ["The remaining notes are on the crystal's structure and ground state.", "The gap in r²SCAN is typically 20 to 30% too narrow, by our tests."], "values": {"gap_slope_with_pressure_meV_per_GPa": 160, "gap_slope_with_log_volume_eV": -3.59, "least_direct_gap_slope_with_log_volume_eV": -3.63, "hydrostatic_bulk_modulus_GPa": 22.4}, "structure": {"cell": {"a": 7.994, "b": 4.172, "c": 8.284}, "sites": [["Rb", "4c", 0.2406, 0.25, 0.0472], ["O", "4c", 0.4942, 0.25, 0.7977], ["H", "8d", 0.0325, 0.0621, 0.7647], ["F", "4c", 0.398, 0.25, 0.3595]], "relaxed_in": "r²SCAN", "starting_structure": "a calculated one from the Materials Project"}, "ground_state": {"method": "r²SCAN", "program": "dft", "energy_above_hull_meV_per_atom": 0, "band_gap_eV": 6.3, "magnetic_order": "none"}, "notes_on_the_results": {"notes": ["With 2% less and more volume (steps of 0.02 in ln V), and the shape and atoms relaxed, the pressure changes by +0.47 and −0.43 GPa, which is a bulk modulus of 22.4 GPa. Each 1% of volume changes a by 0.41%, b by 0.29% and c by 0.30%.", "The r²SCAN gap changes by +72 meV when squeezed and by −71 meV when stretched, so dE/d ln V is −3.59 eV and dE/dP is 160.4 meV per GPa.", "The least direct gap changes by +73 meV when squeezed and by −72 meV when stretched, so its dE/d ln V is −3.63 eV and its dE/dP is 162.2 meV per GPa."]}, "run_times": {"this_property": ["r²SCAN relaxation in a fixed cell, 8 runs (20 atoms, 160 k-points): from 10 s (1 step) to 25 s (4 steps) on 16 vCPUs (AMD EPYC), summing to 2.0 min.", "r²SCAN single point with band energies, 3 runs (20 atoms, 32 k-points, bands at 52 k-points): 5 to 7 s each on 16 vCPUs (AMD EPYC), summing to 19 s.", "Together these used 37 vCPU-minutes."]}}